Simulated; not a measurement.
{"material": "amorphous SiO₂/largely crystalline HfO₂ with an oxide layer of Te, at 10.9×10¹⁴ cations/cm²", "family": "thinner and thicker dipole layers between amorphous silica and largely crystalline hafnia", "design": {"dopant": "Te", "codopant": null, "share": 50, "cations": 12}, "added_cations_1e14_per_cm2": {"Te": 10.88}, "method": "Learned potentials made this structure. NEP89 quenched the two films, and PET-MAD relaxed them, and then, with every mass set to 25 u, melted the middle of the stack at 5000 K, held it at 3200 K for 4.5 ps, cooled it to 1400 K in 9 ps and then to 100 K, and relaxed it. r²SCAN at 500 eV (PAW, Γ point, dipole correction) then relaxed it for up to 12 steps, towards 0.12 eV/Å. Atoms tagged 0 stayed where the potentials put them, and those tagged 2 moved as one body. The undoped stacks' and crystalline oxides' values were calculated beforehand in the DFT code, with the same PAW files. A threshold shift is the vacuum step of a blank, which is the same stack with a layer of HfO₂, less this stack's. The blank's layer has as many cations as this one. What HSE06 adds to the blank is taken from a blank with eight. No cell was tested for whether bonds still join the silica to the hafnia.", "check_against_measurements": "At this dose the method failed its check. With La, Al and Y, mean shifts from the blank were 0.37 V off, where predicting no shift gives 0.29, though the three came out in the measured order. From the stack with no layer, which wasn't the check's zero, they were 0.20 V off. The measured values were interpolated or scaled from other doses, and the other elements and quantities are unchecked at this one. No measured shift was compared for Te.", "limits": "There is no silicon channel, gate metal or fixed charge, and the layer was put at the interface by hand. The potentials have no explicit long-range electrostatics. PET-MAD's energies favour large dipoles more than r²SCAN's do, so it probably exaggerates differences between layers. The slab's free faces can set its gap. The melt's height is fixed by an assumed volume for each oxide, which the added thickness mostly repeats.", "note": "This is one small glass. Its step scatters from glass to glass by 0.6 to 1.2 V, depending on the layer, so only the mean of many is a prediction. A state's shares are as the DFT code divides it among the atoms, and another division would give other shares.", "zero_of_the_shifts": "The blank only adds HfO₂ to HfO₂, which should shift nothing, yet its vacuum step lies 0.41 ± 0.05 V from that of the stack with no layer, for an unknown cause. So the zero of these shifts is unsure by about that much, and those from the blank were mostly more negative than the measured ones.", "threshold_shift_of_all_cells_V": {"mean": -0.941, "standard_error": 0.08, "cells": 128, "mean_from_the_stack_with_no_layer": -0.531}, "r2SCAN": {"vacuum_step_hafnia_less_silica_eV": -1.423, "slab_gap_eV": 3.236, "highest_filled_state_shares": {"Si": 0.0, "O": 0.72, "Hf": 0.03, "Te": 0.25}, "lowest_empty_state_shares": {"Si": 0.02, "O": 0.44, "Hf": 0.01, "Te": 0.53}, "threshold_shift_V": -0.006, "largest_force_left_eV_per_angstrom": 1.592, "dopants": {"Te": {"effective_coordination_number": 3.32, "oxygen_bond_angstrom": 1.93, "share_of_its_oxygens_on_Si": 0.29, "share_of_its_oxygens_on_Hf": 0.49}}, "Si_O_Si_bridges": 41, "oxygens_on_one_Si": 14, "O_O_bonds": 0}, "structure_from_the_learned_potentials": {"cell_angstrom": [10.5, 10.5, 32.0], "elements": "Si Si O O O Si O Si Si O O Si O O Si O O O O O O Si O O Si Si Si Si O O O Si O O O O Si O Si O O O O O Si O O O Si O O Si O Si O O Si O O O Si O Si O O O O O Si O Si O O O O Hf O Hf O Hf O O Hf O Hf Hf O O Hf O O O Hf O Hf O Hf O O O Hf O Hf O Hf Hf O Hf O O O O O O O O O O O O Hf O O O O Hf Hf O O Hf O O O Hf Hf Hf O Hf O O Hf O O O O Te O Te O Te O O O Te O Te O O O O O O Te Te O O Te O Te O Te O O O O O O Te Te O", "tags": "011011000100011110110110101111011001110111111100100100111010000011000100212111112222122221121212211111221112212111212121221212121222212221112211111111111111111111111111111111111111", "positions_angstrom": [[5.265, 9.789, 6.336], [7.619, 5.722, 9.427], [2.574, 5.336, 17.873], [4.364, 3.748, 6.74], [8.664, 5.12, 10.524], [3.112, 4.421, 14.359], [2.082, 4.79, 7.391], [4.171, 7.804, 8.349], [0.012, 1.104, 7.063], [3.654, 9.82, 12.039], [4.382, 6.175, 8.068], [0.307, 8.926, 6.071], [2.952, 1.602, 7.546], [0.09, 0.98, 18.794], [9.282, 8.951, 11.257], [7.755, 4.385, 15.034], [7.212, 6.239, 13.177], [5.263, 8.869, 7.713], [0.018, 3.5, 11.551], [9.252, 0.056, 10.964], [6.665, 4.502, 8.861], [3.94, 8.304, 11.498], [1.816, 2.936, 9.273], [0.81, 10.486, 6.174], [1.599, 7.211, 14.75], [8.231, 9.89, 6.308], [1.062, 7.142, 11.96], [6.825, 7.245, 11.965], [4.32, 4.284, 13.261], [2.35, 8.676, 14.475], [0.596, 0.721, 8.561], [7.238, 5.921, 14.793], [8.435, 1.912, 15.731], [3.448, 6.298, 5.7], [4.139, 8.991, 5.41], [8.794, 10.365, 20.578], [2.93, 0.724, 11.626], [7.71, 2.195, 9.787], [2.056, 1.378, 8.879], [2.662, 7.391, 11.87], [9.306, 8.188, 9.862], [5.879, 2.206, 13.626], [6.744, 6.683, 10.435], [5.712, 6.026, 15.301], [10.234, 4.701, 10.508], [3.883, 1.97, 11.967], [1.498, 8.148, 5.28], [10.365, 4.466, 8.867], [8.863, 3.489, 15.794], [6.758, 9.815, 5.649], [2.825, 8.132, 7.491], [6.364, 3.115, 9.65], [8.307, 6.558, 8.16], [2.994, 7.885, 5.883], [4.091, 8.165, 9.901], [2.775, 0.549, 10.029], [4.99, 3.006, 12.484], [8.932, 0.849, 6.699], [0.221, 8.538, 11.872], [9.318, 9.075, 5.382], [3.603, 5.219, 6.961], [0.397, 2.699, 6.952], [4.455, 2.186, 7.347], [5.073, 0.924, 6.51], [5.838, 3.48, 11.178], [0.629, 6.021, 10.896], [5.297, 2.321, 8.746], [10.45, 8.149, 7.489], [1.056, 3.74, 8.061], [5.327, 7.862, 12.228], [9.045, 8.014, 8.319], [8.076, 9.159, 7.741], [2.086, 5.689, 26.66], [1.995, 4.678, 22.978], [9.082, 5.689, 26.657], [9.434, 7.746, 16.975], [6.218, 0.441, 20.59], [3.85, 5.315, 22.313], [10.376, 6.023, 17.778], [7.212, 0.115, 22.282], [9.075, 2.879, 26.716], [2.08, 0.438, 26.666], [0.333, 1.73, 26.294], [0.337, 0.477, 24.711], [7.186, 3.605, 22.248], [9.088, 9.568, 25.197], [9.086, 0.44, 26.668], [0.332, 3.203, 24.908], [3.834, 6.978, 26.293], [5.601, 9.514, 23.101], [6.634, 3.407, 20.408], [5.583, 8.128, 26.72], [7.173, 7.03, 22.772], [5.579, 0.438, 26.653], [4.446, 5.645, 16.725], [7.341, 0.471, 24.71], [2.084, 4.316, 25.189], [9.199, 4.355, 23.01], [5.502, 4.372, 23.131], [0.203, 6.162, 20.545], [3.888, 8.664, 22.253], [3.931, 3.157, 21.3], [9.079, 4.314, 25.191], [7.32, 5.725, 24.71], [0.115, 5.643, 22.597], [2.14, 6.322, 19.767], [5.804, 1.765, 22.812], [5.577, 4.318, 25.193], [2.086, 2.881, 26.717], [10.296, 8.842, 18.624], [2.084, 8.131, 26.718], [1.939, 3.578, 13.627], [2.136, 9.522, 23.128], [5.103, 6.995, 22.618], [7.338, 8.449, 24.908], [3.065, 2.716, 18.617], [5.579, 5.686, 26.671], [9.051, 9.794, 23.11], [3.822, 0.469, 24.705], [8.366, 7.344, 18.878], [5.584, 9.56, 25.189], [5.576, 2.879, 26.717], [0.634, 7.519, 15.963], [3.835, 8.445, 24.9], [9.36, 7.212, 22.478], [3.829, 1.729, 26.286], [0.385, 10.353, 22.584], [3.831, 3.193, 24.892], [7.356, 5.565, 21.623], [7.333, 6.978, 26.294], [0.337, 8.449, 24.898], [0.338, 5.726, 24.706], [7.326, 3.199, 24.898], [9.26, 8.23, 20.515], [0.336, 6.982, 26.288], [2.085, 9.567, 25.191], [3.838, 5.722, 24.709], [4.947, 3.482, 19.411], [5.522, 4.63, 17.933], [0.662, 3.947, 19.21], [7.329, 1.732, 26.289], [9.089, 8.129, 26.72], [0.592, 9.151, 20.973], [5.532, 1.728, 18.43], [10.282, 3.604, 15.031], [7.721, 0.548, 16.865], [2.078, 10.02, 17.061], [3.904, 1.744, 22.593], [8.775, 9.6, 16.364], [4.957, 0.117, 19.281], [8.091, 0.417, 13.507], [2.79, 6.017, 14.869], [0.451, 1.501, 21.499], [9.486, 1.623, 20.249], [7.962, 8.427, 12.046], [8.172, 1.496, 11.573], [3.522, 3.869, 15.827], [2.623, 7.001, 21.745], [8.953, 3.775, 17.412], [7.377, 8.461, 21.351], [4.72, 7.312, 17.82], [4.621, 8.546, 20.355], [6.237, 0.272, 13.611], [0.447, 2.429, 13.422], [1.034, 1.094, 15.046], [3.92, 5.358, 20.249], [2.496, 10.438, 15.305], [1.564, 1.006, 12.422], [5.919, 7.559, 19.268], [0.78, 6.65, 13.476], [1.819, 3.578, 17.585], [3.708, 0.231, 21.422], [8.197, 6.87, 15.687], [6.278, 0.238, 15.675], [2.242, 8.021, 18.967], [6.477, 0.625, 11.552], [8.291, 1.863, 22.097], [1.378, 9.804, 19.06], [9.454, 4.919, 18.922], [6.311, 9.319, 18.495]]}, "structure_after_r2SCAN": {"cell_angstrom": [10.5, 10.5, 32.0], "elements": "Si Si O O O Si O Si Si O O Si O O Si O O O O O O Si O O Si Si Si Si O O O Si O O O O Si O Si O O O O O Si O O O Si O O Si O Si O O Si O O O Si O Si O O O O O Si O Si O O O O Hf O Hf O Hf O O Hf O Hf Hf O O Hf O O O Hf O Hf O Hf O O O Hf O Hf O Hf Hf O Hf O O O O O O O O O O O O Hf O O O O Hf Hf O O Hf O O O Hf Hf Hf O Hf O O Hf O O O O Te O Te O Te O O O Te O Te O O O O O O Te Te O O Te O Te O Te O O O O O O Te Te O", "tags": "011011000100011110110110101111011001110111111100100100111010000011000100212111112222122221121212211111221112212111212121221212121222212221112211111111111111111111111111111111111111", "positions_angstrom": [[5.265, 9.789, 6.336], [7.582, 5.744, 9.409], [2.521, 5.012, 17.849], [4.364, 3.748, 6.74], [8.626, 5.157, 10.514], [3.115, 4.328, 14.218], [2.082, 4.79, 7.391], [4.171, 7.804, 8.349], [0.012, 1.104, 7.063], [3.486, 9.805, 12.052], [4.382, 6.175, 8.068], [0.307, 8.926, 6.071], [2.952, 1.602, 7.546], [-0.076, 0.643, 18.595], [9.24, 8.906, 11.253], [7.786, 4.19, 14.749], [7.1, 6.166, 13.094], [5.263, 8.869, 7.713], [-0.071, 3.569, 11.564], [9.159, -0.009, 10.883], [6.665, 4.502, 8.861], [3.878, 8.321, 11.485], [1.801, 2.933, 9.282], [0.81, 10.486, 6.174], [1.639, 7.068, 14.726], [8.231, 9.89, 6.308], [1.032, 7.146, 11.953], [6.75, 7.228, 11.925], [4.361, 4.251, 13.167], [2.476, 8.481, 14.519], [0.596, 0.721, 8.561], [7.217, 5.725, 14.672], [8.67, 1.73, 15.557], [3.448, 6.298, 5.7], [4.139, 8.991, 5.41], [8.805, 10.043, 20.468], [2.896, 0.738, 11.542], [7.726, 2.175, 9.757], [2.056, 1.378, 8.879], [2.627, 7.369, 11.834], [9.317, 8.135, 9.864], [5.936, 2.172, 13.602], [6.668, 6.694, 10.384], [5.724, 5.766, 15.276], [10.189, 4.76, 10.476], [3.899, 1.875, 12.064], [1.498, 8.148, 5.28], [10.365, 4.466, 8.867], [8.894, 3.37, 15.608], [6.758, 9.815, 5.649], [2.825, 8.132, 7.491], [6.386, 3.097, 9.626], [8.307, 6.558, 8.16], [2.994, 7.885, 5.883], [4.061, 8.19, 9.893], [2.911, 0.549, 9.937], [5.022, 2.946, 12.463], [8.932, 0.849, 6.699], [0.176, 8.536, 11.908], [9.318, 9.075, 5.382], [3.603, 5.219, 6.961], [0.397, 2.699, 6.952], [4.455, 2.186, 7.347], [5.073, 0.924, 6.51], [5.849, 3.414, 11.15], [0.595, 6.049, 10.866], [5.297, 2.321, 8.746], [10.45, 8.149, 7.489], [1.056, 3.74, 8.061], [5.278, 7.905, 12.21], [9.045, 8.014, 8.319], [8.076, 9.159, 7.741], [2.128, 5.358, 26.52], [2.053, 4.346, 22.861], [9.124, 5.357, 26.517], [9.434, 7.497, 16.872], [6.261, 0.058, 20.432], [3.905, 4.989, 22.21], [10.322, 5.693, 17.566], [7.255, -0.239, 22.148], [9.117, 2.548, 26.576], [2.123, 0.107, 26.526], [0.375, 1.399, 26.154], [0.379, 0.145, 24.571], [7.203, 3.257, 22.094], [9.13, 9.236, 25.057], [9.129, 0.108, 26.528], [0.374, 2.872, 24.768], [3.876, 6.647, 26.153], [5.639, 9.199, 22.976], [6.601, 3.041, 20.275], [5.625, 7.797, 26.58], [7.223, 6.652, 22.643], [5.621, 0.107, 26.513], [4.423, 5.309, 16.631], [7.384, 0.14, 24.57], [2.127, 3.985, 25.049], [9.245, 4.015, 22.861], [5.544, 4.035, 22.996], [0.425, 5.737, 20.388], [3.94, 8.345, 22.17], [3.926, 2.823, 21.198], [9.121, 3.982, 25.051], [7.362, 5.394, 24.571], [0.181, 5.277, 22.428], [2.291, 6.189, 19.674], [5.807, 1.425, 22.66], [5.619, 3.987, 25.053], [2.128, 2.549, 26.577], [10.267, 8.521, 18.557], [2.126, 7.799, 26.579], [1.921, 3.686, 13.336], [2.197, 9.241, 22.989], [5.157, 6.666, 22.539], [7.38, 8.118, 24.768], [2.975, 2.409, 18.512], [5.621, 5.355, 26.531], [9.1, 9.447, 22.972], [3.864, 0.138, 24.565], [8.396, 6.938, 18.774], [5.627, 9.229, 25.05], [5.618, 2.547, 26.577], [0.665, 7.333, 15.937], [3.877, 8.114, 24.76], [9.4, 6.821, 22.286], [3.871, 1.398, 26.147], [0.423, 10.038, 22.431], [3.873, 2.862, 24.752], [7.374, 5.212, 21.461], [7.375, 6.647, 26.155], [0.379, 8.118, 24.758], [0.38, 5.395, 24.566], [7.368, 2.867, 24.758], [9.275, 7.928, 20.415], [0.379, 6.651, 26.149], [2.128, 9.235, 25.051], [3.88, 5.391, 24.569], [4.91, 3.135, 19.296], [5.487, 4.277, 17.819], [0.422, 3.458, 18.93], [7.371, 1.401, 26.149], [9.131, 7.797, 26.58], [0.581, 8.76, 20.922], [5.438, 1.367, 18.353], [10.349, 3.594, 14.949], [7.885, 0.431, 16.709], [1.445, 9.872, 16.883], [3.923, 1.383, 22.447], [8.81, 9.404, 16.25], [4.975, -0.274, 19.166], [8.04, 0.308, 13.414], [2.804, 5.871, 14.811], [0.453, 1.163, 21.288], [9.453, 1.309, 20.106], [7.923, 8.365, 12.025], [8.124, 1.422, 11.538], [3.496, 3.653, 15.633], [2.696, 6.711, 21.666], [8.675, 3.651, 17.22], [7.4, 8.123, 21.261], [4.639, 6.961, 17.772], [4.654, 8.139, 20.262], [6.197, 0.236, 13.566], [0.478, 2.505, 13.158], [1.781, 0.908, 14.584], [3.998, 5.064, 20.15], [2.758, 10.131, 15.489], [1.407, 1.239, 11.914], [5.922, 7.195, 19.143], [0.779, 6.595, 13.445], [1.736, 3.293, 17.488], [3.764, -0.106, 21.248], [8.178, 6.652, 15.585], [6.375, 0.179, 15.594], [2.274, 7.865, 18.756], [6.423, 0.591, 11.502], [8.309, 1.522, 21.989], [1.319, 9.584, 18.855], [9.352, 4.662, 18.728], [6.331, 8.925, 18.377]]}, "run_times": ["melt and quench of 2 cells with the learned potential PET-MAD, 64 runs (180 atoms): 2,871 to 10,060 s each on 4 vCPUs (AMD EPYC, Intel Xeon).", "r²SCAN relaxation, 128 runs (180 atoms): 181 to 1,734 s each on 16 vCPUs (AMD EPYC, Intel Xeon).", "HSE06 single point, 4 runs (180 atoms): 1,315 to 2,470 s each on 16 vCPUs (Intel Xeon)."]}